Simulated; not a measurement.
{"formula": "NaCeRhH6", "space_group": "F-43m", "property": "magnetic ground state among collinear orders", "method": {"name": "r²SCAN", "program": "dft", "known_error": "On compounds of Ce, Yb and the actinides in our tests, it told rightly whether a magnet has a net moment or is an antiferromagnet in 29 of 41, and gave moments to 30 of 43 that have no magnetic order. Its competing phases and elements may have used any of our builds. Put on one zero, their energies agreed within 0.13 meV per atom in nine of ten, but about one magnetic run in fifty ended in another state."}, "notes": ["The moments are spins alone, and a site's is that within a sphere whose radius is about 0.4 of its atom's shortest bond.", "r²SCAN leaves the 4f electron of trivalent Ce at the Fermi level, which can make an insulator a metal. A partly filled 4f shell has several states in r²SCAN, and a calculation can end in one that is up to 0.1 eV per atom above the lowest.", "r²SCAN can give a metal moments that are too large, or that the real one lacks, and can choose the wrong order.", "The moment on Ce is the spin alone, without the orbital moment, which opposes the spin and is usually larger."], "caution": "Some of these results are doubtful; see the notes after them.", "structure": {"cell": {"a": 7.265}, "sites": [["Na", "4a", 0, 0, 0], ["Ce", "4b", 0.5, 0.5, 0.5], ["Rh", "4c", 0.25, 0.25, 0.25], ["H", "24g", 0.0165, 0.25, 0.25]], "relaxed_in": "r²SCAN", "starting_structure": "a calculated one, made by putting other elements into a structure from the Materials Project or the Crystallography Open Database and relaxing it with the learned potential PET-OMat"}, "values": {"magnetic_order": "antiferromagnetic", "kind_of_order_is_decided_in_this_method": false, "net_moment_μB_per_formula_unit": 0.0, "site_moments_μB": {"Ce": [1.06, -1.06]}, "list_of_orders": [{"order": "parallel spins", "energy_meV_per_magnetic_atom": 0}, {"order": "the ground state's order (spins opposed in 2/3 of the Ce–Ce pairs at 5.14 Å and none at 7.27 Å)", "energy_meV_per_magnetic_atom": 1.2}, {"order": "spins opposed in half of the Ce–Ce pairs at 5.14 Å and all at 7.27 Å", "energy_meV_per_magnetic_atom": 1.2}, {"order": "spins opposed in 2/3 of the Ce–Ce pairs at 5.14 Å and 1/3 at 7.27 Å", "energy_meV_per_magnetic_atom": 1.4}]}, "ground_state": {"method": "r²SCAN", "program": "dft", "energy_above_hull_meV_per_atom": 0}, "notes_on_the_results": {"notes": ["By their coarse meshes of k-points, the list's energies can be several meV off.", "The magnetic order is undecided, since the lowest states are too close to rank with confidence. One of them has a net moment of 1.2 μB per formula unit, and the values are for another. Spins are opposed in 2/3 of the Ce–Ce pairs at 5.14 Å and in none at 7.27 Å. The spins form alternating (100) layers, 3.6 Å apart.", "This is the lowest state found from five collinear starts. The list's distances and energies, per Ce, are from rougher runs with fewer k-points, on the structure relaxed from parallel spins. With the full k-points, and relaxed only where that promised a gain, this state lies 3.6 meV per Ce below parallel spins. Relaxing this order promised next to no gain, so its structure is the one to which the parallel start relaxed. The list leaves out the state without moments, which lies at +562."]}}